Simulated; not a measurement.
{"formula": "La3Au2", "space_group": "P4/mbm", "property": "Bader charges", "method": {"name": "r²SCAN, with Bader's analysis of the density", "program": "our DFT code", "known_error": "In our tests on over 100 crystals, our DFT code's and VASP's mean charges of an element differed by 0.01 e in the median, and by about 0.3 e at most, in perchlorates, where our DFT code's match a calculation with all the electrons."}, "notes": ["Sites are numbered by element in the order of the structure's list, and are given only where an element's atoms differ by 0.05 e or more.", "A Bader charge is not an oxidation state: in a salt it's usually smaller, and in an alloy it also counts how the atoms share the space.", "Our own script averages the atoms' charges, and gives any maximum of the density on a bond between two like atoms of a non-metal or metalloid to those atoms.", "Electrons between the atoms, as in an electride, count as an atom's unless the density has a maximum there.", "The values leave out spin–orbit coupling."], "values": {"mean_charges_e": {"La": 1.1, "Au": -1.64}, "charges_of_unlike_sites_e": {"La1": 0.71, "La2": 1.29}, "mean_basin_volumes_Å3": {"La": 27.1, "Au": 32.4}}, "structure": {"cell": {"a": 8.526, "c": 4.024}, "sites": [["La", "2a", 0, 0, 0], ["La", "4h", 0.1638, 0.6638, 0.5], ["Au", "4g", 0.3723, 0.8723, 0]], "relaxed_in": "r²SCAN", "starting_structure": "a calculated one from the Alexandria database"}, "ground_state": {"method": "r²SCAN", "program": "our DFT code", "energy_above_hull_meV_per_atom": 36, "magnetic_order": "none"}, "run_times": {"this_property": ["Our DFT code, r²SCAN single point with Bader charges (10 atoms, 300 k-points): 32 s on 4 vCPUs (AMD EPYC)."]}}